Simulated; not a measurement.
{"formula": "BiCdCl", "space_group": "Cm", "property": "refractive index and optical absorption", "method": {"name": "r²SCAN+rVV10 by independent particles, moved to HSE06's gap, without excitons, local fields, phonons or spin–orbit coupling", "program": "dft", "known_error": "In our test on PbTe, whose gap spin–orbit coupling nearly closes, this method falsely made it a solar cell of 28% efficiency."}, "notes": ["Local fields would lower the index and the absorption most for light polarised perpendicular to its layers. In our tests on four layered semiconductors, that index less the one within the layers was 0.2 to 0.6 too high, so a large birefringence may be half the real one, and a small one many times too small or of the wrong sign. If p, d or f levels of Bi form a band edge, spin–orbit coupling mixes them, which can brighten a weak or forbidden transition, though not one that parity forbids, and can shrink the spread between polarisations.", "The onsets share the error of HSE06's gap. In our tests on 56 compounds of Tl, Pb or Bi, HSE06 without spin–orbit coupling missed the measured gap by 0.5 eV on average, and was usually too wide.", "Coordinates of k are in the reciprocal axes of the conventional cell.", "The remaining notes are on the crystal's structure and ground state.", "The ground state's two gaps alone don't show whether spin–orbit coupling has inverted the bands.", "Without spin–orbit coupling, the gap in r²SCAN+rVV10 of a compound of Pb, Bi or Po can be far wider than the real one, as it is in PbTe and Bi₂Te₃.", "With spin–orbit coupling a gap in r²SCAN+rVV10 is usually too narrow, unless the bands are inverted, so it needn't be nearer the real one than the gap without."], "caution": "Some of these results are doubtful; see the notes after them.", "values": {"refractive_index_at_long_wavelengths": 3.03, "electronic_permittivity": 9.21, "refractive_index_at_589_nm": 3.27, "refractive_index_at_589_nm_by_polarisation": {"nearly perpendicular to the ab plane": 3.0, "along b": 3.13, "at 8° from a": 3.66}, "birefringence_at_long_wavelengths": 0.305, "birefringence_at_589_nm": 0.664, "abbe_number": null, "onset_of_direct_absorption_at_1_per_μm_eV": 1.13, "onset_above_band_gap_eV": 0.26, "onset_of_direct_absorption_at_10_per_μm_eV": 1.74, "direct_absorption_at_589_nm_per_μm": 16, "efficiency_of_an_ideal_solar_cell_0.5_μm_thick_by_direct_absorption_percent": 23.0}, "structure": {"cell": {"a": 13.331, "b": 4.282, "c": 7.495, "beta": 121.96}, "sites": [["Bi", "2a", 0, 0, 0], ["Bi", "2a", 0.3236, 0, 0.7577], ["Cd", "2a", 0.0995, 0, 0.7464], ["Cd", "2a", 0.3213, 0, 0.3824], ["Cl", "2a", 0.5412, 0, 0.4742], ["Cl", "2a", 0.7702, 0, 0.1564]], "relaxed_in": "r²SCAN+rVV10", "starting_structure": "a calculated one from the Alexandria database"}, "ground_state": {"method": "r²SCAN+rVV10", "program": "dft", "energy_above_hull_meV_per_atom": 88, "magnetic_order": "none"}, "notes_on_the_results": {"notes": ["Spin–orbit coupling takes much of HSE06's gap, so this spectrum, which lacks it, may be far from the real one.", "Every transition is moved up by 0.25 eV, which makes the least direct gap 1.11 eV, as in HSE06. The band gap in HSE06 is 0.87 eV, and without phonons nothing is absorbed between the two.", "The transition across r²SCAN+rVV10's least direct gap, at a point near k = (0.61, 0, 0.02), is weak: its Kane energy 2|p|²/m is 0.92 eV, as a mean over polarisations. The first transition at that point whose mean Kane energy is 1 eV or more lies 0.29 eV higher.", "Some polarisation reaches 1 per μm at 1.11 eV, and at 1.20 eV all of them do, a spread of 0.08 eV. The first polarisation lies at 22° from a and the last along b, 90° apart.", "Up to 8 eV, the mean ε₂, smoothed by 0.1 eV, has peaks of 10 at 3.5 eV and 12 at 4.2 eV.", "Light of 589 nm lies above the direct gap, so the index there is the real part of a complex one, which we haven't tested and which can change fast with the wavelength. The mean index rises by 0.0277 from 656 to 486 nm, for an Abbe number of 82.1, which doesn't count, since the crystal absorbs at or near those wavelengths.", "Sunlight (AM1.5G) offers 52.1 mA/cm² above the band gap of 0.87 eV, of which a film 500 nm thick on a mirror, with no reflection at its front, absorbs 42.8 by direct transitions. With only the radiative loss of a perfect absorber with that gap, a film's efficiency would be 23.0%.", "Spin–orbit coupling, which is left out, narrows the least direct gap by 0.73 eV, and may move the onsets by as much. A solar cell's efficiency could be far from this one.", "Spin–orbit coupling may invert these bands, which would make this spectrum's edge false."]}, "run_times": {"this_property": ["HSE06 single point with band energies (6 atoms, 108 k-points, bands at 7 k-points): 27 s on 16 vCPUs (AMD EPYC).", "r²SCAN+rVV10 single point with independent-particle optics (6 atoms, 192 k-points, 96-point k-mesh for the optics, 75 bands, k·p interpolation between the k-points): 54 s on 4 vCPUs (Intel Xeon).", "r²SCAN+rVV10 single point with independent-particle optics (6 atoms, 192 k-points, 1 k-point for the optics, 11 empty bands): 44 s on 4 vCPUs (Intel Xeon).", "Together these used 14 vCPU-minutes."]}}